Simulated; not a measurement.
{"formula": "LuAu2", "space_group": "I4/mmm", "property": "Mössbauer parameters", "of": {"nucleus": "197Au"}, "method": {"name": "r²SCAN", "program": "dft", "known_error": "Those of linear gold(I) were 11 to 38% too small, and those of square-planar gold(III) up to 1.9 mm/s off, most of all where the measured one is near zero."}, "notes": ["Spin–orbit coupling is left out, which can move the gradients at and beside Lu and Au. In our tests it moved some heavy elements' by next to nothing, and Bi's in Bi₂Se₃ by over half.", "The line was fitted to shifts from −1.47 to +2.45 mm/s, so one outside that range may be further off."], "values": {"sites": {"Au": {"isomer_shift_mm_per_s": null, "quadrupole_splitting_mm_per_s": -1.45, "Vzz_1e21_V_per_m2": -13.6, "asymmetry": 0, "Vzz_axis": "along c (along its bonds to Au and Lu)"}}}, "structure": {"cell": {"a": 3.652, "c": 8.906}, "sites": [["Lu", "2a", 0, 0, 0], ["Au", "4e", 0, 0, 0.3356]], "relaxed_in": "r²SCAN", "starting_structure": "a calculated one from the Materials Project"}, "ground_state": {"method": "r²SCAN", "program": "dft", "energy_above_hull_meV_per_atom": 0, "magnetic_order": "none"}, "notes_on_the_results": {"notes": ["The parameters are for atoms at rest. Velocities are for the γ ray of 77.3 keV. The splitting has the sign of eQVzz, for the ground level's tabulated quadrupole moment Q of +547 mb (Stone, IAEA, INDC(NDS)-0833, 2021).", "At Au the isomer shift comes out as +4.39 mm/s.", "By Löwdin's projections in the DFT code, Au's d orbitals hold 9.61 electrons, and dxy + dx²−y² − (dxz + dyz)/2 − dz² is +0.02, with z along the axis of Vzz. These counts move charge from anions to cations, so they compare only between sites with like neighbours, and to about 0.03 electron. A positive imbalance makes Vzz more positive, but uneven p orbitals, which aren't counted, often outweigh it.", "The isomer shift is against a source in Pt, from the density at the nucleus by a straight line that is fitted to the measured shifts of 12 sites. It misses those by nearly a fifth of their range, so the shift isn't given as a value."]}, "run_times": {"this_property": ["r²SCAN single point with electric field gradients (3 atoms, 18,432 k-points): 2.5 min on 4 vCPUs (Intel Xeon).", "r²SCAN single point with electric field gradients on a coarser k-mesh as a check (3 atoms, 6,561 k-points): 34 s on 4 vCPUs (Intel Xeon).", "r²SCAN single point (3 atoms, 3,888 k-points): 17 s on 4 vCPUs (AMD EPYC).", "Together these used 13 vCPU-minutes."]}}